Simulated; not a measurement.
{"subject": "SiGe with N on 1.56% of the Ge sites (3.7×10²⁰ cm⁻³)", "series": ["Dopants on 1.56% of the Ge sites of SiGe (3.7×10²⁰ cm⁻³)", "N on Ge in SiGe"], "host": {"name": "SiGe", "space_group": "F-43m", "conventional_vectors_ang": {"a": [5.547, 0.0, 0.0], "b": [0.0, 5.547, 0.0], "c": [0.0, 0.0, 5.547]}, "about": "Its lattice was relaxed beforehand in our DFT code, with r²SCAN. It's an ordered model of an alloy whose real crystals are usually disordered.", "conduction_edge_at": "0.83 of the way from Γ to X", "valence_edge_at": "Γ"}, "cell": {"about": "One neutral dopant in a periodic cell with the undoped lattice, so the dopants form an ordered array, all of them substitutional, with no pairs, clusters or compensating defects. It doesn't show whether so much can be dissolved, or how much of it would be active in a real sample. In particular, one neutral dopant can't form a negative DX centre by taking another's electron.", "formula": "Ge63Si64N", "nearest_dopants_apart_ang": 15.7, "vectors_ang": [[0.0, 11.094, 11.094], [11.094, 0.0, 11.094], [11.094, 11.094, 0.0]]}, "structure": {"method": "r²SCAN in VASP 6.6.1 (our patched build), on a k-mesh of 3×3×3, through Γ, with our own optimiser. PBEsol first relaxed 6 starts with no symmetry in a cell of 64 atoms: the dopant on its site, with its neighbours moved out or in, with a bond broken in either of two ways, and shaken. r²SCAN then relaxed the lowest few there, each with the symmetry that it nearly had, and the best once more with no symmetry and a bond stretched. The lowest, and up to three others that might be lower at this concentration, were then relaxed in this cell. A form with less symmetry is taken only if it's lower by about 0.03 eV. In r²SCAN, a dopant whose valence differs from the replaced atom's began with a moment, and unless one is given lost it, or was lower without it. A hybrid's own relaxation, which wasn't run, might trap a carrier that this leaves free.", "site": "Ge site, beside 4 Si", "point_group": "3m", "keeps_the_site's_symmetry": false, "dopant's_move_ang": 0.62, "bonds_ang": ["Si 1.849", "Si 1.849", "Si 1.849", "Si 3.191"], "moment_bohr_magnetons": 1.0, "the_replaced_atom's_bonds_ang": ["Si 2.402", "Si 2.402", "Si 2.402", "Si 2.402"], "atoms_near_the_dopant_ang": ["N 0.000 0.000 0.000", "Si 1.373 -0.875 -0.875", "Si -0.875 1.373 -0.875", "Si -0.875 -0.875 1.373", "Si 1.842 1.842 1.842", "Ge -2.406 -2.406 0.315", "Ge -2.406 0.315 -2.406", "Ge 0.315 -2.406 -2.406", "Ge 0.364 -2.308 3.000", "Ge 0.364 3.000 -2.308", "Ge -2.308 0.364 3.000", "Ge -2.308 3.000 0.364", "Ge 3.000 0.364 -2.308", "Ge 3.000 -2.308 0.364", "Si -1.061 -1.061 -3.835", "Si -1.061 -3.835 -1.061", "Si -3.835 -1.061 -1.061"], "other_forms": [{"energy_over_it_eV": 0.32, "site": "Ge site, beside 4 Si", "point_group": "-43m", "keeps_the_site's_symmetry": true, "dopant's_move_ang": 0.0, "bonds_ang": ["Si 2.048", "Si 2.048", "Si 2.048", "Si 2.048"]}]}, "lattice_strain": {"method": "r²SCAN in VASP 6.6.1 (our patched build): the doped cell's stress, less the undoped cell's and corrected for the plane waves' cutoff and the forces left on its atoms, over the host's stiffness. This is the strain that would free the cell, to first order, averaged over the dopant's orientations. It includes the free carriers' own effect. The bands below are at the undoped lattice, and the gap's further change is the undoped host's under this strain, in r²SCAN.", "known_error": "Against measured lattices, for 17 dopants in Si, Ge, diamond, GaAs, GaSb and two oxides, the median error in the strain over the dopants' density was 0.25 Å³, or 9%, with every sign right, which passed our check. In those oxides, Nb's in SrTiO₃ was 1% too large, and Sn's in In₂O₃ 37% too small. It has no layered host.", "mean_linear_strain_percent": -0.238, "linear_strain_over_the_dopants'_density_ang3": -6.49, "gap's_further_change_eV": -0.011}, "bands": {"method": "Each method is a self-consistent run in VASP 6.6.1 (our patched build) on the structure above, with a Gaussian smearing of 0.08 eV and no spin–orbit coupling. Our own script unfolds its orbitals by projecting them on the host's Bloch states. A doped cell's band edge is where most of the weight of the host's edge state has gone, so the dopant's own states may lie in the gap beyond it. Where the dopant splits degenerate states, an edge or valley is the mean of those that fold onto one k-point of the cell. Changes are from the same cell with no dopant, and an edge's own shift is against the mean potential at the cores of the host's atoms beyond the dopant's neighbours. A share on an atom is that of the weight within all the atoms' spheres. Carriers count as free where over half of their orbital (or 35%, if that gives a whole number of them) lies on the host's few states nearest the edge, or nearly all on its nearest dozen, and the edge itself holds some. Two filled orbitals that share one such state evenly count as one. The plane waves reach 430 eV, with the PAW files Ge_GW, N_GW and Si_GW. Levels are from the doped cell's valence edge, and their ranges are over the k-points that were run. The dopant's own are the states with over a quarter of their weight on it, within the energies that were looked at. For these levels, an edge that isn't well defined is taken as the undoped cell's, aligned by the potential at the cores, or, in a cell with no free carriers or partly filled band, as its lowest empty level, if that is higher.", "known_error": "Which of a dopant's carriers are bound, and its own levels, weren't checked against measurements, and one dopant in a cell can't be a mixture of charge states. Mo on 6.25% of In₂O₃'s In sites has no free electrons here in HSE06, though measured Mo-doped films have 2 to 5×10²⁰ cm⁻³. In our tests on F in ZnO and Al in Si, a cutoff of 620 eV with finer grids moved the meta-GGAs' change of gap, Fermi level and mass by at most 1%. For Al in 54 atoms of Si, a finer k-mesh moved HSE06's by 3%, 1% and under 1%. The array's shape matters. For 147 dopants in two shapes of cell, scaled to one concentration, r²SCAN's change of gap differed by a median of 0.012 eV (28% of it), and for one in ten by over 0.04 eV, or more than its own size.", "r²SCAN, a meta-GGA": {"k_mesh": "3×3×3, through Γ", "spin": "It was started with a moment, and the array's moments are all parallel. An edge's level is the two spins' mean.", "outcome": "It gives no free carriers.", "moment_bohr_magnetons": {"cell": 1.0, "in_the_dopant's_sphere": 0.06, "in_its_neighbours'": 0.24}, "undoped_gap_eV": 0.773, "conduction_edge": {"note": "It isn't well defined, since the dopant spreads its weight over levels that lie well apart.", "split_in_the_minority_spin_between": [{"shift_eV": -0.162, "weight_percent": 33}, {"shift_eV": 0.066, "weight_percent": 43}, {"shift_eV": 0.144, "weight_percent": 21}]}, "valence_edge": {"shift_eV": -0.025, "weight_kept_percent": 93, "on_the_dopant_percent": 0.9, "minority_spin_over_majority_eV": -0.008}, "gap_between_the_cell's_filled_and_empty_bands_at_the_k_points_run_eV": 0.253, "next_valleys": [{"band": "conduction", "at": "L", "from_the_edge_when_undoped_eV": 0.421, "change_eV": null}], "conduction_band_at_the_level_that_one_electron_for_each_dopant_would_reach": {"slope_over_the_undoped_band's": 0.76, "at_each_pair_of_k_points": [0.75, 0.77], "with_only_the_seven_nearest_put_down_to_the_array": 0.72, "with_the_array's_own_slowing": 0.65, "weight_kept_percent": 62, "on_the_dopant_percent": 1.3, "mostly_in_its_shell": "s", "on_the_replaced_atom_when_undoped_percent": 0.8}, "impurity_bands_in_the_gap": [{"spin": "minority", "mean_eV": 0.67, "range_eV": [0.3, 0.81], "filled_percent": 0, "on_the_dopant_percent": 10, "on_its_neighbours_percent": 29, "can_hold_electrons": 1}], "energies_looked_at_eV": [-1.0, 2.6]}, "TASK, a meta-GGA made for band gaps": {"k_mesh": "3×3×3, through Γ", "spin": "It was started with a moment, and the array's moments are all parallel. An edge's level is the two spins' mean.", "outcome": "It gives no free carriers.", "moment_bohr_magnetons": {"cell": 1.0, "in_the_dopant's_sphere": 0.05, "in_its_neighbours'": 0.29}, "undoped_gap_eV": 1.106, "conduction_edge": {"note": "It isn't well defined, since the dopant spreads its weight over levels that lie well apart.", "split_in_the_minority_spin_between": [{"shift_eV": -0.181, "weight_percent": 31}, {"shift_eV": 0.059, "weight_percent": 40}, {"shift_eV": 0.141, "weight_percent": 26}]}, "valence_edge": {"shift_eV": -0.024, "weight_kept_percent": 94, "on_the_dopant_percent": 0.7, "minority_spin_over_majority_eV": -0.011}, "gap_between_the_cell's_filled_and_empty_bands_at_the_k_points_run_eV": 0.559, "next_valleys": [{"band": "conduction", "at": "L", "from_the_edge_when_undoped_eV": 0.541, "change_eV": null}], "conduction_band_at_the_level_that_one_electron_for_each_dopant_would_reach": {"slope_over_the_undoped_band's": 0.76, "at_each_pair_of_k_points": [0.75, 0.77], "with_only_the_seven_nearest_put_down_to_the_array": 0.71, "with_the_array's_own_slowing": 0.64, "weight_kept_percent": 56, "on_the_dopant_percent": 1.4, "mostly_in_its_shell": "s", "on_the_replaced_atom_when_undoped_percent": 0.8}, "impurity_bands_in_the_gap": [{"spin": "minority", "mean_eV": 0.98, "range_eV": [0.62, 1.11], "filled_percent": 0, "on_the_dopant_percent": 9, "on_its_neighbours_percent": 30, "can_hold_electrons": 1}], "energies_looked_at_eV": [-1.1, 3.0]}, "LAK, a meta-GGA made for gaps and bonding": {"k_mesh": "3×3×3, through Γ", "spin": "It was started with a moment, and the array's moments are all parallel. An edge's level is the two spins' mean.", "outcome": "It gives no free carriers.", "moment_bohr_magnetons": {"cell": 1.0, "in_the_dopant's_sphere": 0.06, "in_its_neighbours'": 0.27}, "undoped_gap_eV": 1.111, "conduction_edge": {"note": "It isn't well defined, since the dopant spreads its weight over levels that lie well apart.", "split_in_the_minority_spin_between": [{"shift_eV": -0.167, "weight_percent": 31}, {"shift_eV": 0.065, "weight_percent": 39}, {"shift_eV": 0.125, "weight_percent": 26}]}, "valence_edge": {"shift_eV": -0.017, "weight_kept_percent": 94, "on_the_dopant_percent": 0.8, "minority_spin_over_majority_eV": -0.008}, "gap_between_the_cell's_filled_and_empty_bands_at_the_k_points_run_eV": 0.571, "next_valleys": [{"band": "conduction", "at": "L", "from_the_edge_when_undoped_eV": 0.451, "change_eV": null}], "impurity_bands_in_the_gap": [{"spin": "minority", "mean_eV": 1.0, "range_eV": [0.63, 1.12], "filled_percent": 0, "on_the_dopant_percent": 10, "on_its_neighbours_percent": 28, "can_hold_electrons": 1}], "energies_looked_at_eV": [-1.0, 2.9]}, "no_result": {"HSE06": "It wasn't run in this cell."}, "agreement": "The methods agree on the number of free carriers."}, "run_times": ["PBEsol relaxation of a doped cell in VASP, 6 runs (64 atoms): 212 to 551 s each on 8 vCPUs (AMD EPYC).", "r²SCAN relaxation of a doped cell in VASP, 6 runs (64 to 128 atoms): 1,095 to 7,783 s each on 32 vCPUs (AMD EPYC, Intel Xeon).", "r²SCAN relaxation of a doped cell in VASP (64 atoms): 683 s on 16 vCPUs (AMD EPYC).", "r²SCAN bands of the doped cell in VASP (128 atoms): 2,791 s on 32 vCPUs (Intel Xeon).", "r²SCAN bands of the undoped cell in VASP (128 atoms): 1,300 s on 32 vCPUs (AMD EPYC).", "TASK bands of the doped cell in VASP (128 atoms): 3,041 s on 32 vCPUs (Intel Xeon).", "TASK bands of the undoped cell in VASP (128 atoms): 1,089 s on 32 vCPUs (AMD EPYC).", "LAK bands of the doped cell in VASP (128 atoms): 2,248 s on 32 vCPUs (AMD EPYC).", "LAK bands of the undoped cell in VASP (128 atoms): 786 s on 32 vCPUs (Intel Xeon).", "r²SCAN stress of the doped cell in VASP (128 atoms): 5,232 s on 32 vCPUs (AMD EPYC).", "r²SCAN stress of the undoped cell in VASP (128 atoms): 1,525 s on 32 vCPUs (AMD EPYC)."]}